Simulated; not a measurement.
{"formula": "GdFe3(BO3)4", "space_group": "R32", "property": "the gap and the moments in a hybrid functional", "method": {"name": "a hybrid functional, starting from the crystal as relaxed in r²SCAN+U (U = 2.5 eV on Fe)", "program": "dft", "settings": {"hybrid": "PBE0"}, "run_in": "PBE0", "as_run": ["The DFT code calculated the crystal as relaxed in r²SCAN+U, with no atom moved and in its magnetic order, in PBE0, which has 25% exact exchange at every range, with the rest of exchange and correlation from PBE."], "in_general": "Bands and any moments are made self-consistent in the hybrid from the ground state's magnetic order, with atoms held and without spin–orbit coupling. The less a crystal screens, the more exact exchange it needs. In our tests against 125 nonmagnetic solids' measured gaps, HSE06 was mostly nearer where PBE0 gave under 5 eV, which averaged 0.5 too wide. PBE0 was nearer above. Beyond 6.5 eV both fell short. The DFT code gives the levels and the moments, and our own scripts find the band edges among them."}, "notes": ["The DFT code calculated the crystal as relaxed in r²SCAN+U, with no atom moved and in its magnetic order, in PBE0, which has 25% exact exchange at every range, with the rest of exchange and correlation from PBE."], "structure": {"cell": {"a": 9.578, "c": 7.6}, "sites": [["Gd", "3a", 0, 0, 0], ["Fe", "9d", 0.5488, 0, 0], ["B", "3b", 0, 0, 0.5], ["B", "9e", 0.4489, 0, 0.5], ["O", "9e", 0.5923, 0, 0.5], ["O", "9e", 0.8562, 0, 0.5], ["O", "18f", 0.0237, 0.2112, 0.1826]], "relaxed_in": "r²SCAN+U (U = 2.5 eV on Fe)", "starting_structure": "a measured one from the Crystallography Open Database"}, "values": {"band_gap_by_PBE0_in_eV": 4.54}, "notes_on_the_results": {"notes": ["Band gap (PBE0): 4.54 eV, direct. That is in the zone of the magnetic cell, which is twice as large as the crystal's primitive cell and folds its bands. r²SCAN+U's own gap is 2.67 eV, and its least direct gap is 2.69 eV.", "Moments in PBE0: Gd 6.91 (6.90 before), Fe 4.08 (4.04 before) μB, with a net moment of 0.00 μB per formula unit."]}, "run_times": {"this_calculation": ["PBE0 single point with band energies (40 atoms, 3×3×3 k-mesh, bands at 3 k-points, spin-polarised): 4.0 min on 16 vCPUs (Intel Xeon)."]}}